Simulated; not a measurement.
{"material": "amorphous SiO₂/largely crystalline HfO₂ with an oxide layer of 75% Sc and 25% La", "family": "dipole layers between amorphous silica and largely crystalline hafnia", "design": {"dopant": "La", "codopant": "Sc", "share": 75}, "added_cations_1e14_per_cm2": {"La": 1.81, "Sc": 5.44}, "method": "Learned potentials made this structure. NEP89 quenched the two films, and PET-MAD relaxed them, and then, with every mass set to 25 u, melted the middle of the stack at 5000 K, held it at 3200 K for 4.5 ps, cooled it to 1400 K in 9 ps and then to 100 K, and relaxed it. r²SCAN in our DFT code at 500 eV (PAW, Γ point, dipole correction) then relaxed it for up to 12 steps, towards 0.12 eV/Å. Atoms tagged 0 stayed where the potentials put them, and those tagged 2 moved as one body. The undoped stacks' and crystalline oxides' values were calculated beforehand in our DFT code, with the same PAW files. A threshold shift is the vacuum step of a blank, which is the same stack with a layer of HfO₂, less this stack's.", "check_against_measurements": {"summary": "This method missed its check against measured shifts twice. At first, against the stack with no layer, only three of La, Al, Y, Mg and Sc had the right sign, where four were asked. The blank was brought in after that, and Ti, Ta, Sr and three lanthanides were tried, the last with Y standing in for them in the melt. Differences between layers were then 0.32 V off (root mean square), where 0.25 was allowed and predicting no change gives 0.44. Against the blank, ten of the 11 shifts were too negative, and two of the three measured as positive weren't reproduced. The most negative shift was about twice the largest reported for it, and for the four new elements with negative measured shifts, differences were no better than predicting none. So the check supports a large change's direction, and not its size. Most measured doses are unknown, and two values are inferred from abstracts. The other elements, and the gap, thickness and energy, are unchecked.", "properties": {"threshold shift": {"bar": "missed, with differences between layers 0.32 V off, where 0.25 was allowed and predicting no change gives 0.44, and two of three measured positive shifts not reproduced", "least_change_taken_as_resolved": "0.75 V"}}}, "limits": "There is no silicon channel, gate metal or fixed charge, and the layer was put at the interface by hand. The potentials have no explicit long-range electrostatics. PET-MAD's energies favour large dipoles more than r²SCAN's do, so it probably exaggerates differences between layers. The slab's free faces can set its gap. The melt's height is fixed by an assumed volume for each oxide, which the added thickness mostly repeats.", "zero_of_the_shifts": "The blank only adds HfO₂ to HfO₂, which should shift nothing, yet its vacuum step lies 0.26 ± 0.05 V from that of the stack with no layer, for an unknown cause. So the zero of these shifts is unsure by about that much, and those from the blank were mostly more negative than the measured ones.", "cells": 128, "threshold_shift_V": {"mean": -0.344, "standard_error": 0.061}, "added_thickness_angstrom": {"mean": 2.317, "standard_error": 0.023}, "slab_gap_r2SCAN_plus_HSE06_opening_eV": {"mean": 5.122, "standard_error": 0.027}, "energy_per_cation_from_crystalline_oxide_eV": {"mean": -0.054, "standard_error": 0.03}, "single_cells_shifts_V": [-0.25, 0.27, -0.34, -1.88, -1.04, -0.03, 0.55, 0.37, 0.12, -0.36, -0.06, -0.76, -0.74, 0.23, -0.09, -0.43, -1.3, -0.17, 0.09, -1.39, -0.35, -0.79, 0.21, -0.68, 0.22, 0.88, -1.27, -1.97, -0.72, 0.92, -0.45, -0.93, -0.05, 0.06, 0.77, -0.34, -0.41, 0.1, -0.37, -0.46, 0.33, -0.32, -0.78, -1.12, -1.05, -0.91, 0.94, 1.62, 0.3, -0.57, -0.46, 0.33, 0.11, -0.23, 0.68, 1.05, -0.27, -1.36, 0.1, -0.53, -0.36, -1.68, 0.04, -1.29, -1.68, 0.25, -0.7, -0.42, -1.2, -0.08, 0.27, -0.69, 0.8, 0.14, -0.3, -0.95, 0.4, 0.34, -1.6, -1.14, -1.1, 0.52, -1.62, -0.53, -0.74, -1.67, 0.33, -0.7, 0.33, -0.74, -0.94, -0.26, -1.03, 0.74, 0.34, 0.01, -1.36, -0.73, -0.35, 0.44, 0.25, -1.56, -0.51, -0.55, 0.63, 0.14, 0.03, -0.04, -0.5, -1.02, -1.0, -1.0, -1.14, -0.25, -0.84, -0.67, -0.19, -0.29, -0.21, 0.34, -0.09, 0.31, -0.19, -0.94, -0.72, -0.6, 0.51, -0.09], "report": "Means over 128 cells, each ± its standard error. Of its oxygens, 47% also bind Si and 53% Hf. Its depths have a standard deviation of 1.8 Å.\nSc: effective coordination number 4.8, with Sc–O bonds of 2.07 Å. Of its oxygens, 42% also bind Si and 60% Hf. Its depths have a standard deviation of 1.9 Å.\nAgainst the stack with no layer, Si–O–Si bridges change by −2.6 ± 0.2 a cell, and oxygens on just one Si by +5.3 ± 0.3. Against the blank, whose HfO₂ itself opens about two bridges, they change by −0.6 ± 0.2 and +1.2 ± 0.4.\nThickness added to the stack with no layer: +2.32 ± 0.02 Å. The melt was held 2.39 Å taller, by an assumed 32.9 Å³ for each added cation with its oxygen, so this thickness mostly repeats an input.\nGap of the whole slab: 5.12 ± 0.03 eV, against 5.09 in the blank. It is r²SCAN's mean of 4.07 eV, plus the 1.05 eV that HSE06 adds in 4 of the cells.\nIn r²SCAN the highest filled state lies 94% on O, with 30% in the two unmelted outer layers. In r²SCAN the lowest empty state lies 37% on O, 33% on Hf, 19% on Sc, 8% on La, with 43% in the two unmelted outer layers. A state's shares are as our DFT code divides it among the atoms, and another division would give other shares.\nEnergy to take in a cation from La₂O₃ (space group 164, relaxed in r²SCAN in VASP) and Sc₂O₃ (space group 206, relaxed in r²SCAN in VASP): −0.05 ± 0.03 eV. It includes what the fast quench leaves in the glass.\nr²SCAN's root mean square force on the melted atoms was 0.16 eV/Å before it relaxed them. The largest force left in a cell has a median of 0.10 eV/Å, and is at most 1.06.", "run_times": ["melt and quench of 2 cells with the learned potential PET-MAD, 64 runs (164 atoms): 1,986 to 5,424 s each on 4 vCPUs (AMD EPYC, Intel Xeon).", "r²SCAN relaxation in our DFT code, 128 runs (164 atoms): 110 to 802 s each on 16 vCPUs (AMD EPYC, Intel Xeon).", "HSE06 single point in our DFT code, 4 runs (164 atoms): 373 to 626 s each on 16 vCPUs (AMD EPYC, Intel Xeon)."]}